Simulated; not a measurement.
{"formula": "MgZnGeO4", "space_group": "P4_122", "property": "electronic permittivity and Born charges", "method": {"name": "HSE06 perturbation theory, with the ions held, on the structure from r²SCAN", "program": "dft", "known_error": "In our tests of HSE06 on 19 crystals without moments, the electronic permittivity was typically 2% from the measured one, and at worst 35% too low."}, "notes": ["The indices and the reflectance, at normal incidence, hold well below the gap and above the vibrations, and the polarisability is by Clausius and Mossotti's relation. A single permittivity is a mean over directions, and the single index and the reflectance follow from the mean electronic permittivity. The principal indices are listed lowest first, and the birefringence is their spread.", "Tensors have x along a and y in the plane of a and b, and a Born tensor is that of the atom at its site's listed position, with a row for each direction of the field. An element's sites are numbered in the structure's order.", "The structure's stability wasn't tested in HSE06.", "The remaining notes are on the crystal's structure and ground state.", "The gap in r²SCAN is typically 20 to 30% too narrow, by our tests."], "caution": "Some of these results are doubtful; see the notes after them.", "values": {"electronic_permittivity": 3.4, "refractive_index": 1.84, "principal_refractive_indices": [1.843, 1.844, 1.844], "birefringence": 0.001, "reflectance_below_the_gap": 0.088, "electronic_polarisability_Å3_per_formula_unit": 7.61, "electronic_permittivity_tensor": [[3.4, 0, 0], [0, 3.4, 0], [0, 0, 3.4]], "born_charges_e": [{"site": "Mg", "mean": 2.0, "tensor": [[2.26, 0, -0.21], [0, 1.73, 0], [-0.17, 0, 2.0]]}, {"site": "Zn", "mean": 2.23, "tensor": [[2.25, -0.05, 0.15], [-0.05, 2.25, -0.15], [-0.04, 0.04, 2.19]]}, {"site": "Ge", "mean": 3.84, "tensor": [[3.78, 0, 0.38], [0, 3.88, 0], [0.37, 0, 3.87]]}, {"site": "O1", "mean": -1.98, "tensor": [[-2.3, -0.33, -0.23], [-0.28, -1.89, 0.01], [-0.28, -0.03, -1.75]]}, {"site": "O2", "mean": -2.06, "tensor": [[-1.81, 0.29, -0.12], [0.27, -2.07, -0.13], [-0.12, -0.1, -2.28]]}]}, "structure": {"cell": {"a": 5.895, "c": 8.255}, "sites": [["Mg", "4a", 0, 0.2494, 0], ["Zn", "4c", 0.249, 0.249, 0.375], ["Ge", "4b", 0.5, 0.246, 0], ["O", "8d", 0.0327, 0.2676, 0.7504], ["O", "8d", 0.2679, 0.4812, 0.9809]], "relaxed_in": "r²SCAN", "starting_structure": "a calculated one from the Open Quantum Materials Database"}, "ground_state": {"method": "r²SCAN", "program": "dft", "energy_above_hull_meV_per_atom": 0, "magnetic_order": "none"}, "notes_on_the_results": {"notes": ["Those differ slightly, which adds to the error of any difference between the runs, and can by itself fail a check.", "The field's k-mesh was a little too coarse. So HSE06's response is corrected by two thirds of the change that r²SCAN shows from that mesh to a converged one, since HSE06's electronic permittivity changed by about that share in our tests. Uncorrected, the mean electronic permittivity is 3.35."]}, "run_times": {"this_property": ["HSE06 single point (28 atoms, 8 k-points): 12 s on 16 vCPUs (AMD EPYC).", "HSE06 DFPT permittivity and Born charges with their ground state (28 atoms, 8 k-points): 5.2 min on 16 vCPUs (AMD EPYC).", "r²SCAN DFPT permittivity and Born charges with their ground state (28 atoms, 8 k-points): 2.0 min on 4 vCPUs (Intel Xeon).", "r²SCAN DFPT permittivity and Born charges with their ground state (28 atoms, 36 k-points, further k-points of its own for the field's response): 20 s on 16 vCPUs (AMD EPYC).", "Together these used 99 vCPU-minutes."]}}